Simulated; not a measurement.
{"material": "amorphous SiO₂/largely crystalline HfO₂ with an oxide layer of 50% Ho and 50% Tl", "family": "dipole layers between amorphous silica and largely crystalline hafnia", "design": {"dopant": "Ho", "codopant": "Tl", "share": 50}, "added_cations_1e14_per_cm2": {"Ho": 3.63, "Tl": 3.63}, "method": "Learned potentials made this structure. NEP89 quenched the two films, and PET-MAD relaxed them, and then, with every mass set to 25 u, melted the middle of the stack at 5000 K, held it at 3200 K for 4.5 ps, cooled it to 1400 K in 9 ps and then to 100 K, and relaxed it. r²SCAN in our DFT code at 500 eV (PAW, Γ point, dipole correction) then relaxed it for up to 12 steps, towards 0.12 eV/Å. Atoms tagged 0 stayed where the potentials put them, and those tagged 2 moved as one body. The undoped stacks' and crystalline oxides' values were calculated beforehand in our DFT code, with the same PAW files. A threshold shift is the vacuum step of a blank, which is the same stack with a layer of HfO₂, less this stack's. The learned potential is poor for open 4f shells, so it melted Y in place of Ho, and only the DFT relaxation tells the two apart. There Ho is trivalent, with its 4f electrons held in the core, so their levels are left out of the gap.", "check_against_measurements": "This method missed its check: for six elements, differences between mean shifts were 0.32 V off, where 0.25 was allowed and predicting no change gives 0.44. That supports a large change's direction, and not its size. The other quantities are unchecked. No measured shift was compared for Ho. No measured shift was compared for Tl.", "limits": "There is no silicon channel, gate metal or fixed charge, and the layer was put at the interface by hand. The potentials have no explicit long-range electrostatics. PET-MAD's energies favour large dipoles more than r²SCAN's do, so it probably exaggerates differences between layers. The slab's free faces can set its gap. The melt's height is fixed by an assumed volume for each oxide, which the added thickness mostly repeats.", "note": "This is one small glass. Its step scatters from glass to glass by 0.6 to 1.2 V, depending on the layer, so only the mean of many is a prediction. A state's shares are as our DFT code divides it among the atoms, and another division would give other shares.", "caution": "Some of these results are doubtful; see the notes after them.", "zero_of_the_shifts": "The blank only adds HfO₂ to HfO₂, which should shift nothing, yet its vacuum step lies 0.26 ± 0.05 V from that of the stack with no layer, for an unknown cause. So the zero of these shifts is unsure by about that much, and those from the blank were mostly more negative than the measured ones.", "threshold_shift_of_all_cells_V": {"mean": -0.807, "standard_error": 0.076, "cells": 126, "mean_from_the_stack_with_no_layer": -0.536}, "r2SCAN": {"vacuum_step_hafnia_less_silica_eV": -1.542, "slab_gap_eV": 3.841, "highest_filled_state_shares": {"O": 0.7, "Si": 0.02, "Hf": 0.01, "Tl": 0.25, "Ho": 0.01}, "lowest_empty_state_shares": {"O": 0.41, "Si": 0.0, "Hf": 0.37, "Tl": 0.1, "Ho": 0.11}, "threshold_shift_V": 0.147, "largest_force_left_eV_per_angstrom": 0.078, "dopants": {"Ho": {"effective_coordination_number": 4.83, "oxygen_bond_angstrom": 2.226, "share_of_its_oxygens_on_Si": 0.5, "share_of_its_oxygens_on_Hf": 0.7}, "Tl": {"effective_coordination_number": 5.23, "oxygen_bond_angstrom": 2.837, "share_of_its_oxygens_on_Si": 0.59, "share_of_its_oxygens_on_Hf": 0.5}}, "Si_O_Si_bridges": 42, "oxygens_on_one_Si": 12, "O_O_bonds": 0}, "structure_from_the_learned_potentials": {"cell_angstrom": [10.5, 10.5, 29.0], "elements": "O O Si O Si O O O O O Si Si O O O O O O O Si O O Si O O O O O Si O O O O Si O Si O Si O O Si O O O Si O O O Si O Si Si Si Si Si O O O O O O O O O Si Si Si Si O Si O Si O O O Hf O O O O O O O Hf Hf O O O O O Hf Hf O O O O O O Hf Hf O O Hf O Hf O O Hf Hf O Hf Hf O O Hf O Hf O O Hf O O O O O O Hf O Hf O O Hf O O O Hf O Hf Hf O O Hf Hf O Tl O Ho Tl Tl O O O O O Ho Tl Ho O O Ho", "tags": "1110110010000111110001001100101010111010100110110100000000110000011111112122121211122221112122111121111112211221122212222121222211221112112221121111111111111111", "positions_angstrom": [[2.731, 0.822, 12.918], [10.271, 3.951, 9.264], [2.039, 0.631, 9.445], [2.556, 7.418, 8.644], [0.036, 2.884, 10.492], [7.129, 3.516, 12.37], [2.048, 0.667, 7.817], [3.734, 3.728, 5.883], [1.364, 9.658, 9.75], [0.396, 8.59, 7.599], [4.088, 7.032, 8.293], [5.14, 9.681, 6.764], [4.251, 5.845, 7.206], [9.294, 1.856, 10.513], [4.992, 10.149, 12.126], [0.629, 2.488, 16.558], [0.526, 7.301, 10.079], [8.354, 10.041, 14.89], [7.866, 5.01, 7.494], [4.957, 4.532, 6.567], [5.914, 10.472, 7.966], [8.274, 10.479, 9.131], [1.022, 4.642, 8.457], [4.654, 8.32, 7.503], [6.834, 1.439, 10.757], [6.467, 8.985, 10.207], [7.579, 8.41, 7.795], [7.849, 2.363, 8.233], [0.254, 1.795, 18.008], [9.134, 9.117, 5.722], [0.093, 3.559, 11.919], [1.551, 3.405, 7.545], [7.097, 4.251, 9.858], [1.189, 8.236, 8.947], [7.32, 8.936, 12.767], [7.78, 8.654, 14.347], [5.234, 7.619, 12.086], [7.139, 3.821, 8.313], [0.732, 6.201, 12.302], [9.204, 5.132, 5.351], [1.502, 6.238, 10.919], [6.347, 9.361, 5.689], [3.873, 10.435, 6.091], [8.818, 7.418, 14.437], [6.037, 8.974, 11.772], [7.524, 7.031, 5.608], [1.896, 5.127, 9.744], [1.261, 1.887, 10.065], [2.306, 0.413, 6.233], [3.446, 0.616, 10.25], [7.704, 5.474, 5.945], [7.001, 9.549, 8.789], [0.225, 5.644, 5.739], [2.143, 3.384, 6.003], [7.676, 8.526, 6.169], [5.615, 3.677, 7.784], [6.231, 4.824, 5.539], [2.024, 1.841, 5.5], [4.924, 6.699, 9.599], [7.903, 5.895, 11.801], [0.423, 7.21, 5.282], [0.58, 5.734, 7.332], [1.295, 9.807, 5.567], [1.266, 4.502, 5.174], [0.193, 8.676, 6.007], [4.575, 6.491, 11.165], [6.865, 4.79, 11.363], [8.02, 1.492, 9.635], [5.268, 5.107, 11.579], [6.358, 2.077, 12.209], [4.748, 2.22, 12.0], [3.889, 0.836, 11.82], [9.234, 6.81, 21.991], [7.69, 1.637, 16.528], [7.484, 9.563, 23.765], [5.737, 8.274, 23.385], [5.679, 2.923, 17.986], [2.239, 4.29, 21.802], [4.111, 8.285, 19.643], [3.988, 1.88, 23.824], [10.075, 4.984, 15.11], [5.303, 5.809, 18.184], [3.787, 5.507, 20.163], [9.241, 3.031, 23.389], [0.486, 0.446, 22.291], [5.742, 4.282, 21.805], [0.49, 1.88, 23.818], [1.407, 9.975, 15.291], [9.596, 8.281, 17.47], [5.676, 0.322, 18.06], [9.235, 8.275, 23.384], [2.221, 4.05, 19.75], [3.982, 9.564, 23.759], [7.486, 7.122, 23.812], [4.03, 0.346, 20.112], [7.505, 0.233, 19.977], [3.966, 3.012, 19.658], [4.113, 7.597, 16.806], [7.486, 5.691, 22.285], [6.135, 7.358, 17.059], [0.474, 5.097, 20.199], [1.567, 2.3, 18.892], [5.653, 4.354, 19.561], [0.546, 10.372, 20.216], [9.388, 6.57, 16.325], [3.983, 7.124, 23.811], [3.986, 4.32, 23.757], [1.102, 4.513, 16.305], [2.357, 9.604, 19.713], [0.482, 9.566, 23.756], [3.985, 5.693, 22.285], [9.095, 4.489, 19.566], [7.52, 5.639, 20.121], [7.49, 1.878, 23.826], [3.987, 0.446, 22.297], [0.488, 4.321, 23.753], [3.986, 1.506, 18.186], [5.74, 9.533, 21.807], [2.237, 6.813, 21.987], [5.741, 3.028, 23.392], [2.239, 1.56, 22.003], [9.796, 5.129, 17.768], [5.736, 6.807, 21.995], [2.33, 5.024, 17.944], [2.234, 9.536, 21.801], [9.239, 4.285, 21.802], [2.239, 3.032, 23.387], [5.739, 1.557, 22.01], [0.964, 9.001, 16.908], [7.46, 6.114, 16.469], [9.237, 1.561, 22.005], [7.488, 0.443, 22.298], [9.434, 2.467, 18.718], [7.381, 3.242, 19.779], [1.689, 8.018, 18.689], [2.235, 8.276, 23.381], [4.114, 1.499, 16.115], [5.701, 9.536, 19.69], [0.485, 5.695, 22.28], [7.491, 4.319, 23.76], [9.23, 9.536, 21.805], [7.327, 1.773, 18.429], [3.388, 6.759, 18.435], [0.487, 7.125, 23.807], [10.09, 9.387, 11.979], [2.429, 3.8, 15.122], [6.26, 0.436, 15.523], [2.698, 7.74, 14.239], [9.225, 1.687, 14.474], [1.017, 7.039, 16.158], [2.569, 10.457, 17.903], [6.904, 8.384, 18.606], [10.348, 0.226, 17.772], [6.415, 8.544, 15.326], [2.249, 1.484, 14.922], [4.974, 4.024, 15.463], [9.558, 5.146, 12.98], [6.643, 1.36, 13.615], [2.998, 6.673, 11.394], [9.249, 9.412, 19.385]]}, "structure_after_r2SCAN": {"cell_angstrom": [10.5, 10.5, 29.0], "elements": "O O Si O Si O O O O O Si Si O O O O O O O Si O O Si O O O O O Si O O O O Si O Si O Si O O Si O O O Si O O O Si O Si Si Si Si Si O O O O O O O O O Si Si Si Si O Si O Si O O O Hf O O O O O O O Hf Hf O O O O O Hf Hf O O O O O O Hf Hf O O Hf O Hf O O Hf Hf O Hf Hf O O Hf O Hf O O Hf O O O O O O Hf O Hf O O Hf O O O Hf O Hf Hf O O Hf Hf O Tl O Ho Tl Tl O O O O O Ho Tl Ho O O Ho", "tags": "1110110010000111110001001100101010111010100110110100000000110000011111112122121211122221112122111121111112211221122212222121222211221112112221121111111111111111", "positions_angstrom": [[2.679, 0.576, 12.774], [10.273, 3.947, 9.251], [2.045, 0.609, 9.436], [2.556, 7.418, 8.644], [0.033, 2.864, 10.467], [7.044, 3.428, 12.359], [2.048, 0.667, 7.817], [3.734, 3.728, 5.883], [1.4, 9.636, 9.762], [0.396, 8.59, 7.599], [4.088, 7.032, 8.293], [5.14, 9.681, 6.764], [4.251, 5.845, 7.206], [9.252, 1.892, 10.52], [5.022, 10.021, 12.092], [0.785, 2.158, 16.303], [0.522, 7.26, 10.041], [8.552, 9.788, 14.723], [7.866, 5.01, 7.494], [4.957, 4.532, 6.567], [5.914, 10.472, 7.966], [8.278, 10.47, 9.119], [1.022, 4.642, 8.457], [4.654, 8.32, 7.503], [6.782, 1.406, 10.681], [6.441, 8.925, 10.155], [7.579, 8.41, 7.795], [7.849, 2.363, 8.233], [0.435, 1.438, 17.741], [9.134, 9.117, 5.722], [0.125, 3.569, 11.876], [1.551, 3.405, 7.545], [7.091, 4.228, 9.861], [1.189, 8.236, 8.947], [7.415, 8.802, 12.643], [7.953, 8.422, 14.153], [5.298, 7.507, 12.069], [7.139, 3.821, 8.313], [0.814, 6.196, 12.287], [9.204, 5.132, 5.351], [1.529, 6.239, 10.872], [6.347, 9.361, 5.689], [3.873, 10.435, 6.091], [8.993, 7.178, 14.242], [6.093, 8.862, 11.723], [7.524, 7.031, 5.608], [1.925, 5.104, 9.729], [1.256, 1.857, 10.062], [2.306, 0.413, 6.233], [3.491, 0.591, 10.183], [7.704, 5.474, 5.945], [7.001, 9.549, 8.789], [0.225, 5.644, 5.739], [2.143, 3.384, 6.003], [7.676, 8.526, 6.169], [5.615, 3.677, 7.784], [6.231, 4.824, 5.539], [2.024, 1.841, 5.5], [4.955, 6.663, 9.57], [7.811, 5.828, 11.837], [0.423, 7.21, 5.282], [0.58, 5.734, 7.332], [1.295, 9.807, 5.567], [1.266, 4.502, 5.174], [0.193, 8.676, 6.007], [4.588, 6.434, 11.12], [6.806, 4.713, 11.368], [8.02, 1.476, 9.613], [5.194, 5.011, 11.538], [6.36, 1.961, 12.164], [4.731, 2.068, 12.081], [3.909, 0.688, 11.759], [9.437, 6.388, 21.711], [7.895, 1.336, 16.309], [7.687, 9.14, 23.484], [5.94, 7.851, 23.105], [5.873, 2.547, 17.741], [2.442, 3.868, 21.521], [4.32, 7.904, 19.343], [4.191, 1.458, 23.543], [10.18, 4.687, 14.888], [5.49, 5.436, 17.918], [3.971, 5.114, 19.884], [9.443, 2.609, 23.109], [0.689, 0.024, 22.01], [5.945, 3.859, 21.524], [0.693, 1.458, 23.538], [1.572, 9.609, 15.03], [9.774, 7.93, 17.246], [5.886, -0.05, 17.784], [9.438, 7.852, 23.103], [2.409, 3.659, 19.469], [4.184, 9.142, 23.479], [7.688, 6.7, 23.531], [4.238, -0.044, 19.83], [7.717, -0.165, 19.715], [4.155, 2.628, 19.4], [4.266, 7.17, 16.511], [7.689, 5.269, 22.005], [6.29, 6.993, 16.786], [0.675, 4.7, 19.926], [1.77, 1.909, 18.608], [5.844, 3.97, 19.281], [0.759, 9.989, 19.941], [9.51, 6.222, 16.133], [4.186, 6.702, 23.531], [4.189, 3.897, 23.477], [1.254, 4.223, 16.024], [2.57, 9.219, 19.428], [0.685, 9.143, 23.475], [4.187, 5.271, 22.005], [9.284, 4.094, 19.318], [7.714, 5.251, 19.846], [7.693, 1.456, 23.546], [4.19, 0.024, 22.017], [0.691, 3.898, 23.472], [4.191, 1.138, 17.94], [5.943, 9.11, 21.526], [2.44, 6.39, 21.707], [5.943, 2.606, 23.111], [2.442, 1.138, 21.723], [9.93, 4.788, 17.536], [5.939, 6.384, 21.714], [2.488, 4.649, 17.678], [2.436, 9.114, 21.521], [9.441, 3.863, 21.521], [2.442, 2.61, 23.107], [5.942, 1.135, 21.73], [1.135, 8.631, 16.652], [7.586, 5.758, 16.133], [9.44, 1.138, 21.725], [7.691, 0.021, 22.018], [9.636, 2.099, 18.489], [7.568, 2.858, 19.542], [1.89, 7.642, 18.413], [2.438, 7.854, 23.1], [4.291, 1.164, 15.881], [5.914, 9.145, 19.407], [0.688, 5.273, 21.999], [7.694, 3.896, 23.479], [9.433, 9.113, 21.524], [7.527, 1.405, 18.191], [3.571, 6.363, 18.17], [0.69, 6.702, 23.527], [10.902, 9.264, 12.579], [2.585, 3.474, 14.881], [6.46, 0.133, 15.338], [3.009, 7.277, 14.13], [9.312, 1.532, 14.178], [1.174, 6.646, 15.934], [2.761, 10.071, 17.615], [7.09, 7.992, 18.327], [10.536, -0.134, 17.521], [6.602, 8.279, 15.148], [2.401, 1.195, 14.809], [5.175, 3.697, 15.094], [9.585, 5.176, 12.856], [6.768, 1.188, 13.506], [3.022, 6.718, 11.319], [9.468, 9.069, 19.13]]}, "notes_on_the_results": {"known_limit": "Where our DFT code holds a lanthanide's 4f shell in the core, it uses pslibrary's PAW files with an added f projector. That projector was set by agreement with VASP, so a repeat in VASP isn't wholly independent. "}, "run_times": ["melt and quench of 2 cells with the learned potential PET-MAD, 64 runs (160 atoms): 2,707 to 10,926 s each on 4 vCPUs (AMD EPYC, Intel Xeon).", "r²SCAN relaxation in our DFT code, 126 runs (160 atoms): 123 to 1,698 s each on 16 vCPUs (AMD EPYC, Intel Xeon).", "HSE06 single point in our DFT code, 4 runs (160 atoms): 469 to 783 s each on 16 vCPUs (AMD EPYC, Intel Xeon)."]}